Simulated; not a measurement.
{"material": "amorphous In₇₅Zn₁₃Ge₁₂ oxide", "nominal_atomic_percent": {"Ge": 4.81, "In": 30.06, "O": 59.92, "Zn": 5.21}, "how_its_cells_were_made": "The learned potential PET-MAD-S 1.6 cooled 6 melts of about 100 atoms (starting temperature 3100 to 3400 K) at 67 to 210 K/ps, with its pressure corrected to DFT's, to 45% of their starting temperature, and then to 300 K in a few ps. VASP, in r²SCAN+rVV10 without spin, then relaxed each glass's atoms and volume at 0 K. Springs kept the hot anions from pairing. So fast a quench leaves more disorder than a real glass has, and the composition may really crystallise or unmix.", "cell": "Number 2 of 6. One cell's values scatter about the glass's.", "atoms_in_the_cell": {"Ge": 5, "In": 30, "O": 60, "Zn": 5}, "structure": {"method": "A learned potential's quench, last relaxed in r²SCAN+rVV10 by our DFT code.", "cubic_cell_side_angstrom": 10.942, "positions_angstrom": {"Ge": [[0.32, 10.89, 0.62], [8.1, 6.99, 5.12], [0.96, 7.83, 4.07], [1.76, 4.58, 2.27], [4.42, 9.86, 3.84]], "In": [[6.82, 1.03, 3.08], [0.23, 5.21, 10.36], [4.57, 5.77, 0.26], [1.78, 2.51, 7.25], [9.89, 1.81, 5.01], [2.11, 6.0, 8.12], [5.24, 5.66, 6.44], [5.49, 2.7, 0.74], [4.57, 0.05, 8.09], [9.62, 2.9, 1.66], [8.89, 9.48, 2.93], [10.86, 4.97, 4.92], [9.3, 8.34, 10.68], [1.56, 10.1, 8.59], [10.23, 7.67, 7.66], [1.91, 1.45, 3.0], [3.69, 10.58, 0.59], [6.21, 8.43, 1.18], [7.08, 7.95, 8.41], [2.02, 7.63, 0.79], [9.52, 6.26, 2.11], [2.85, 8.29, 6.22], [7.54, 4.92, 10.02], [4.53, 3.48, 8.59], [7.37, 10.41, 5.91], [9.68, 0.06, 8.12], [4.3, 3.17, 4.77], [2.1, 2.45, 10.48], [7.39, 2.33, 7.95], [7.52, 0.23, 0.02]], "O": [[5.63, 3.62, 6.71], [9.72, 3.42, 3.69], [3.01, 10.25, 6.92], [3.29, 1.76, 8.71], [0.12, 1.34, 1.68], [0.04, 3.39, 6.23], [8.52, 0.34, 4.13], [4.14, 7.87, 0.07], [6.3, 3.1, 9.61], [0.04, 5.78, 8.28], [3.4, 9.96, 9.57], [8.42, 4.08, 8.31], [5.9, 6.17, 9.43], [3.91, 6.93, 7.44], [1.11, 9.08, 5.26], [8.05, 5.84, 3.76], [0.38, 5.49, 2.92], [8.73, 1.26, 6.62], [0.82, 3.41, 9.1], [7.8, 8.63, 4.59], [6.23, 0.77, 7.21], [0.96, 3.79, 0.92], [5.76, 10.78, 4.53], [4.83, 5.23, 4.41], [0.54, 0.81, 4.35], [3.03, 5.66, 1.82], [1.44, 8.05, 7.83], [6.33, 4.62, 0.99], [4.64, 9.56, 2.13], [10.32, 7.97, 3.31], [3.02, 4.33, 7.36], [3.87, 3.79, 10.63], [7.22, 9.11, 10.32], [0.62, 0.61, 7.33], [1.64, 9.76, 0.94], [7.78, 1.97, 1.37], [8.25, 7.76, 1.52], [5.44, 6.8, 2.16], [10.51, 9.31, 9.16], [8.52, 1.11, 9.43], [8.73, 6.93, 9.2], [3.0, 10.81, 3.83], [4.31, 8.31, 4.69], [2.23, 7.87, 2.87], [9.71, 10.11, 0.88], [9.68, 6.6, 5.83], [6.99, 6.75, 6.47], [5.45, 0.72, 0.04], [2.22, 6.11, 10.21], [5.48, 9.07, 7.89], [10.87, 7.05, 0.51], [1.47, 6.45, 5.15], [7.19, 10.24, 1.93], [5.45, 2.6, 3.04], [8.58, 9.25, 7.27], [2.98, 1.93, 5.66], [0.83, 0.67, 10.06], [2.31, 3.47, 3.49], [9.28, 4.7, 0.51], [2.99, 1.51, 1.19]], "Zn": [[1.84, 0.07, 5.54], [10.21, 3.99, 7.92], [3.9, 6.8, 3.37], [6.34, 5.26, 2.9], [4.3, 8.12, 9.11]]}}, "density": {"method": "The volume that VASP's r²SCAN+rVV10 gave after the learned potential's quench.", "known_error": "It was 4% from the measured density (root mean square) in 45 oxide glasses and dense films.", "g_per_cm3": 6.46}, "thermal_conductivity": {"method": "Calculated by the harmonic theory of Allen and Feldman, in r²SCAN+rVV10 without spin, by our plane-wave PAW DFT code. That relaxed the cell's atoms again at its volume, to 0.003 eV/Å, and found its force constants by perturbation theory, at 500 eV and Γ. They were interpolated to 4×4×4 wavevectors, with the long-ranged forces of the Born charges. A mode's diffusivity sums its couplings to the others by the heat flux, and we gave that sum's delta function a Gaussian's standard deviation of 0.98 meV, which is four spacings of the lower half of the modes. The modes have Bose–Einstein statistics, and the structure is frozen at every temperature. Anharmonicity, the long free paths of sound waves, any electrons' heat and a film's interfaces are left out.", "known_error": "It usually reads low, and it failed its check on films. For about 55 bulk oxide glasses at room temperature, it gave a median 0.8 of the measured value, and 0.65 to 1.1 for eight in ten. About a quarter of those were measured as diffusivities, which we multiplied by our own heat capacities. For 19 oxide and nitride films the median was 0.8 too, but that range was 0.5 to 1.6, and it predicted the changes between one laboratory's films no better than assuming none. In–Zn and In–Ga–Zn oxides read 0.45 to 0.75, and no oxide of Hf or Zr could be checked. Other temperatures are nearly unchecked, and the cold values can be much lower still, as Si₃N₄'s was at 100 K.", "at_300_k_w_per_m_k": 0.752, "along_x_y_and_z_at_300_k_w_per_m_k": [0.732, 0.776, 0.748], "by_temperature_w_per_m_k": {"100 K": 0.431, "150 K": 0.565, "200 K": 0.653, "250 K": 0.712, "300 K": 0.752, "400 K": 0.799, "500 K": 0.825, "600 K": 0.839}}, "dielectric_response": {"method": "Perturbation theory in r²SCAN+rVV10 by our DFT code, on a shifted 2×2×2 mesh, with the ions' part from the harmonic modes at Γ. One soft mode can dominate that part in a cell.", "known_error": "These weren't themselves checked against measurements. In 356 oxide cells both constants were a median 2% above those of a method in VASP, whose static constant erred by about 25% against measured oxides. That one was 1.6 to 1.8 times too high for five of nine films with much La or Zr, and only 0.4 to 0.6 of the four highest measured constants, those of Nb₂O₅, SrTa₂O₆, LaLuO₃ and a bismuth borate.", "electronic_dielectric_constant": 4.36, "static_dielectric_constant": 14.7, "mean_born_charges_e": {"Ge": 3.36, "In": 3.26, "O": -2.1, "Zn": 2.22}}, "notes_on_the_results": {"remarks": ["2 of the 6 melts showed Bragg peaks at first, and ended amorphous only when cooled again, faster."]}, "run_times": ["r²SCAN+rVV10 relaxation, perturbation theory with a field and Allen–Feldman sums in our DFT code (100 atoms): 695 s on 16 vCPUs (AMD EPYC)."]}